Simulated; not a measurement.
{"formula": "Ti10CoSnSb4", "space_group": "I422", "property": "Mössbauer parameters", "of": {"nucleus": "121Sb"}, "method": {"name": "r²SCAN", "program": "dft", "known_error": "In our tests its isomer shifts missed 16 measured ones by 0.5 mm/s on average, and its quadrupole couplings missed 83 measured ones of various elements, three of them Sb's, by 10% in the median."}, "notes": ["The parameters are for atoms at rest. Velocities are for the γ ray of 37.13 keV. The coupling is eQVzz, for the ground level's tabulated quadrupole moment Q of −543 mb (Stone, IAEA, INDC(NDS)-0833, 2021).", "The hyperfine field rests on the calculated magnetic order, leaves out its orbital and dipolar parts, and isn't given as a value. At Sb in Pd₂MnSb it was 15% too large (Phys. Rev. C 13, OSTI 7362589).", "The isomer shift is against InSb, from the density at the nucleus by a straight line that is fitted to the measured shifts of 16 sites. In our tests that line put InSb itself at +0.47 mm/s, and not at zero. How well it ranks similar crystals hasn't been tested.", "Spin–orbit coupling is left out, which can move the gradients at and beside Sn and Sb. In our tests it moved some heavy elements' by next to nothing, and Bi's in Bi₂Se₃ by over half.", "The gradients are those of the magnetic state, whose order, uneven filling of the orbitals or slight distortion can give a site a gradient or an asymmetry that the structure's symmetry forbids.", "The remaining notes are on the crystal's structure and ground state.", "r²SCAN puts the magnetic metals Cr, Fe and Co too low in energy beside many of their compounds, so one that has been made can seem unstable, most of all where that element is among its competing phases.", "r²SCAN can give a metal moments that are too large, or that the real one lacks, and can choose the wrong order."], "values": {"sites": {"Sb": {"isomer_shift_mm_per_s": 2.25, "quadrupole_coupling_mm_per_s": -5.68, "Vzz_1e21_V_per_m2": 12.9, "asymmetry": 0.7, "Vzz_axis": "at 62° to its shortest bond (to Ti)", "contact_hyperfine_field_T": null}}}, "structure": {"cell": {"a": 10.457, "c": 5.234}, "sites": [["Ti", "4c", 0, 0.5, 0], ["Ti", "16k", 0.0752, 0.2188, 0.2381], ["Co", "2a", 0, 0, 0], ["Sn", "2b", 0, 0, 0.5], ["Sb", "8j", 0.1634, 0.6634, 0.25]], "relaxed_in": "r²SCAN", "starting_structure": "a calculated one, made by putting other elements into a structure from the Materials Project or the Crystallography Open Database and relaxing it with the learned potential PET-OMat"}, "ground_state": {"method": "r²SCAN", "program": "dft", "energy_above_hull_meV_per_atom": 12, "magnetic_order": "ferromagnetic"}, "notes_on_the_results": {"notes": ["At Sb the calculation gives a contact hyperfine field of −3.7 T, counted as positive along the crystal's net spin moment.", "By Löwdin's projections, Sb's valence shell holds 1.52 s and 3.89 p electrons, of which the p orbital along the axis of Vzz holds 1.26 electrons, and the two across it 1.31 each on average. These counts move charge from anions to cations, so they compare only between sites with like neighbours, and to about 0.03 electron. In our tests an imbalance of under 0.2 electron followed the gradient poorly. In a few test crystals an s electron was worth about −19 mm/s of shift, and a p electron +1."]}, "run_times": {"this_property": ["r²SCAN single point with electric field gradients, 2 runs (16 atoms, spin-polarised): 66 s (320 k-points) and 2.5 min (648 k-points) on 16 vCPUs (AMD EPYC).", "r²SCAN single point (16 atoms, 320 k-points, spin-polarised): 79 s on 16 vCPUs (AMD EPYC).", "Together these used 79 vCPU-minutes."]}}